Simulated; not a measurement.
{"formula": "C8H4K2O4", "space_group": "P2_1/c", "property": "orbital make-up of the electronic states", "method": {"name": "r²SCAN+rVV10, with Löwdin's projections of the states", "program": "our DFT code", "known_error": "In our tests on 61 crystals, our DFT code and VASP agreed within 0.05 eV on a centre and 1 point on a share nine times in ten, but another choice of orbitals often changes a share by 10 to 60% of itself, and typically moves a centre by 0.1 eV, or by 0.3 for an early metal's d and 0.7 for a metal's p."}, "notes": ["Our DFT code projects the states on free atoms' orbitals, made orthogonal by Löwdin's method, and our own script averages over energy, so counts and shares are approximate.", "A shell's centre is the mean energy of the middle 80% of its filled states, over all its element's atoms, and its marks are the means around their 10% and 90% points. Its count includes its share of the bonds, so a formally empty shell has one too.", "What a shell has below the lowest energy that is counted, as in the 2s bands of N, O and F, is left out, so its count can be short.", "Energies are from the valence-band top, and states are counted down to −12 eV, or −17 for K 3p. A shell may have gaps between its marks, so its centre is a mean and needn't be a level. Weight in a distant band can pull a mark far out, and the centre too.", "The shares of the highest filled and the lowest empty state are means over any states that are degenerate with them. Those within 0.3 eV can differ, since a flatter band nearby can outweigh that state.", "The rest of the states lies in shells that aren't named, such as most elements' outer s, or in no orbital, as between the atoms. Most metals' empty p shells aren't projected on, so their neighbours' counts and shares take in part of that weight.", "The remaining notes are on the crystal's structure and ground state.", "The gap in r²SCAN+rVV10 is typically 20 to 30% too narrow, by our tests."], "values": {"filled_shells": {"K 3p": {"electrons_per_atom": 6.0, "centre_eV": -11.16, "lower_mark_eV": -11.3, "upper_mark_eV": -11.0}, "H 1s": {"electrons_per_atom": 0.7, "centre_eV": -5.31, "lower_mark_eV": -9.2, "upper_mark_eV": -2.4}, "C 2p": {"electrons_per_atom": 2.6, "centre_eV": -4.35, "lower_mark_eV": -9.1, "upper_mark_eV": -0.5}, "O 2p": {"electrons_per_atom": 4.8, "centre_eV": -2.26, "lower_mark_eV": -6.0, "upper_mark_eV": -0.2}}, "shares_within_0.3_eV_of_the_valence_band_top_percent": {"O 2p": 85, "C 2p": 12, "the rest": 2}, "shares_within_0.3_eV_of_the_conduction_band_bottom_percent": {"C 2p": 75, "O 2p": 20, "the rest": 5}, "shares_of_the_highest_filled_state_percent": {"O 2p": 96, "C 2p": 2, "the rest": 2}, "shares_of_the_lowest_empty_state_percent": {"C 2p": 77, "O 2p": 19, "the rest": 4}}, "structure": {"cell": {"a": 10.574, "b": 3.841, "c": 11.412, "beta": 114.55}, "sites": [["K", "4e", 0.1095, 0.1858, 0.1617], ["H", "4e", 0.3525, 0.7774, 0.7928], ["H", "4e", 0.4063, 0.1031, 0.6627], ["C", "4e", 0.2173, 0.714, 0.9469], ["C", "4e", 0.3635, 0.5998, 0.9748], ["C", "4e", 0.4174, 0.6543, 0.8835], ["C", "4e", 0.4476, 0.0567, 0.5916], ["O", "4e", 0.1455, 0.6646, 0.3362], ["O", "4e", 0.1745, 0.6813, 0.0344]], "relaxed_in": "r²SCAN+rVV10", "starting_structure": "a measured one from the Crystallography Open Database"}, "ground_state": {"method": "r²SCAN+rVV10", "program": "our DFT code", "energy_above_hull_meV_per_atom": 122, "magnetic_order": "none"}, "notes_on_the_results": {"notes": ["The highest energy at which K 3p holds most of the states is −10.95 eV, and the next band begins 0.30 eV above that."]}, "run_times": {"this_property": ["Our DFT code, r²SCAN+rVV10 single point with density of states (36 atoms, 63 k-points, 540-point k-mesh for the density of states): 54 s on 16 vCPUs (AMD EPYC)."]}}